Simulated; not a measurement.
{"formula": "Ti3Al", "space_group": "I4/mmm", "property": "Bader charges", "method": {"name": "r²SCAN, with Bader's analysis of the density", "program": "our DFT code", "known_error": "In our tests on over 100 crystals, our DFT code's and VASP's mean charges of an element differed by 0.01 e in the median, and by about 0.3 e at most, in perchlorates, where our DFT code's match a calculation with all the electrons."}, "notes": ["Sites are numbered by element in the order of the structure's list, and are given only where an element's atoms differ by 0.05 e or more.", "A Bader charge is not an oxidation state: in a salt it's usually smaller, and in an alloy it also counts how the atoms share the space.", "Our own script averages the atoms' charges, and gives any maximum of the density on a bond between two like atoms of a non-metal or metalloid to those atoms.", "Electrons between the atoms, as in an electride, count as an atom's unless the density has a maximum there."], "caution": "The crystal's structure or ground state is in some doubt; see the notes after the results.", "values": {"mean_charges_e": {"Ti": 0.42, "Al": -1.25}, "charges_of_unlike_sites_e": {"Ti1": 0.33, "Ti2": 0.46}, "mean_basin_volumes_Å3": {"Ti": 15.0, "Al": 22.1}}, "structure": {"cell": {"a": 3.966, "c": 8.544}, "sites": [["Ti", "2a", 0, 0, 0], ["Ti", "4d", 0, 0.5, 0.25], ["Al", "2b", 0, 0, 0.5]], "relaxed_in": "r²SCAN", "starting_structure": "a calculated one from the Open Quantum Materials Database"}, "ground_state": {"method": "r²SCAN", "program": "our DFT code", "energy_above_hull_meV_per_atom": 26, "magnetic_order": "antiferromagnetic"}, "notes_on_the_results": {"notes": ["The remaining notes are on the crystal's structure and ground state.", "The crystal lies 26 meV per atom above another structure of this formula, one from the Materials Project in space group P6_3/mmc.", "DFT often gives a metal weak moments that the real one lacks, so this one's may not be real.", "In its magnetic order, a distortion strains the crystal by up to 0.7% and shifts atoms by up to 0.01 Å, which is averaged out in the structure that is given."]}, "run_times": {"this_property": ["Our DFT code, r²SCAN single point with Bader charges (8 atoms, 1,600 k-points, spin-polarised): 49 s on 16 vCPUs (AMD EPYC)."]}}